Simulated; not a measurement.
{"formula": "Ca4Bi2O", "space_group": "I4/mmm", "property": "Seebeck coefficient against doping and temperature", "of": {"carriers": "holes"}, "method": {"name": "Boltzmann equation at a constant relaxation time, on HSE06's bands with spin–orbit coupling, as our own script fitted them to its levels and r²SCAN's", "program": "The DFT code and BoltzTraP2 26.3.1", "known_error": "In our tests on 16 doped crystals with gaps under 1 eV in r²SCAN, it missed 66 measured coefficients by 20 μV/K in the median, and nine in ten by under 70. Our checks add no k-points between the lines that a note describes, so a value can occasionally be off by several times what they show, above all where many bands cross near an edge, as in a supercell."}, "notes": ["Each mass is that of one parabolic band with as many holes and the same conductivity or Seebeck coefficient. Those are of the holes alone, and count the undoped crystal's own among them.", "The values without an axis are for grains of all orientations side by side.", "While one sign of carrier conducts, the coefficient depends on how the relaxation time changes with energy, and not on its length. The second set of values has scattering in proportion to the density of states, which in doped crystals missed measurements by more, nearly always falling short, and sometimes had the wrong sign.", "The highest power factor is sought among the dopings of 10¹⁷ to 10²¹ per cm³ that give the coefficient the carriers' own sign, and leave the Fermi level within 0.5 eV of the gap.", "Doping only moves the Fermi level in the static crystal's bands, which is crude at 10²¹ per cm³. Phonon drag and polarons are left out, and whether the crystal can be so doped or so heated isn't calculated.", "The remaining notes are on the crystal's structure and ground state.", "Without spin–orbit coupling, the gap in r²SCAN+rVV10 of a compound of Pb, Bi or Po can be far wider than the real one, as it is in PbTe and Bi₂Te₃.", "With spin–orbit coupling a gap in r²SCAN+rVV10 is usually too narrow, so it needn't be nearer the real one than the gap without."], "caution": "Some of these results are doubtful; see the notes after them.", "values": {"net_doping_per_cm3": [1e+18, 1e+19, 1e+20, 1e+21], "seebeck_coefficient_microvolt_per_K": {"300 K": [377, 191, 61, null], "600 K": [474, 281, 115, null], "900 K": [514, 337, 158, null]}, "seebeck_coefficient_with_scattering_by_density_of_states_microvolt_per_K": {"300 K": [315, 140, 31, null], "600 K": [412, 221, 66, null], "900 K": [444, 272, 99, null]}, "seebeck_coefficient_by_axis_microvolt_per_K": {"a": {"300 K": [374, 190, 61, null], "600 K": [473, 280, 115, null], "900 K": [510, 336, 159, null]}, "c": {"300 K": [386, 197, 62, null], "600 K": [478, 284, 116, null], "900 K": [526, 338, 158, null]}}, "conductivity_over_relaxation_time_1e18_per_ohm_m_s": {"300 K": [0.1, 1.0, 8.6, null], "600 K": [0.093, 0.92, 8.2, null], "900 K": [0.087, 0.84, 7.7, null]}, "conductivity_over_relaxation_time_by_axis_1e18_per_ohm_m_s": {"a": {"300 K": [0.12, 1.1, 9.5, null], "600 K": [0.1, 1.0, 9.1, null], "900 K": [0.097, 0.93, 8.5, null]}, "c": {"300 K": [0.075, 0.76, 6.8, null], "600 K": [0.071, 0.71, 6.5, null], "900 K": [0.067, 0.65, 6.0, null]}}, "undoped_seebeck_coefficient_microvolt_per_K": {"600 K": 21, "900 K": 38}, "undoped_seebeck_coefficient_with_scattering_by_density_of_states_microvolt_per_K": {"600 K": -154, "900 K": -68}, "undoped_seebeck_coefficient_by_axis_microvolt_per_K": {"a": {"600 K": -68, "900 K": -26}, "c": {"600 K": 436, "900 K": 314}}, "undoped_conductivity_over_relaxation_time_1e18_per_ohm_m_s": {"600 K": 0.00063, "900 K": 0.019}, "undoped_conductivity_over_relaxation_time_by_axis_1e18_per_ohm_m_s": {"a": {"600 K": 0.00078, "900 K": 0.024}, "c": {"600 K": 0.00034, "900 K": 0.011}}, "undoped_carriers_of_each_sign_per_cm3": {"600 K": 3400000000000000.0, "900 K": 1.2e+17}, "fermi_level_below_the_valence_band_top_eV": {"300 K": [-0.04, 0.03, 0.17, null], "600 K": [-0.15, -0.02, 0.16, null], "900 K": [-0.28, -0.1, 0.13, null]}, "conductivity_mass_in_electron_masses": {"300 K": [0.27, 0.28, 0.33, null], "600 K": [0.3, 0.31, 0.34, null], "900 K": [0.33, 0.34, 0.37, null]}, "seebeck_mass_in_electron_masses": {"300 K": [0.4, 0.41, 0.45, null], "600 K": [0.43, 0.44, 0.46, null], "900 K": [0.45, 0.46, 0.48, null]}, "highest_power_factor_over_relaxation_time_1e10_W_per_m_K2_s": {"300 K": 4.0, "600 K": 11, "900 K": 19}, "doping_at_that_power_factor_per_cm3": {"300 K": 3e+19, "600 K": 7e+19, "900 K": 1e+20}, "seebeck_coefficient_at_that_power_factor_microvolt_per_K": {"300 K": 125, "600 K": 138, "900 K": 141}, "gap_of_these_bands_eV": 0.87}, "structure": {"cell": {"a": 4.716, "c": 16.418}, "sites": [["Ca", "4c", 0, 0.5, 0], ["Ca", "4e", 0, 0, 0.1631], ["Bi", "4e", 0, 0, 0.3594], ["O", "2a", 0, 0, 0]], "relaxed_in": "r²SCAN+rVV10", "starting_structure": "a calculated one from the Materials Project"}, "ground_state": {"method": "r²SCAN+rVV10", "program": "dft", "energy_above_hull_meV_per_atom": 0, "magnetic_order": "none"}, "notes_on_the_results": {"notes": ["The bands are r²SCAN's, corrected by a fit to HSE06's own levels at 46 k-points. Near the edges the fit misses a point that is left out of it by about 7 meV, on average.", "The bands have a gap of 0.87 eV, against a gap of 0.65 eV in r²SCAN with spin–orbit coupling.", "Within 0.3 eV of their top, the valence bands have maxima at Γ (one valley, shared by 2 bands).", "The sums count the calculated bands' states within 1.2 eV of the band edges, with BoltzTraP2's limit on the Fermi function's argument (fd._FD_XMAX) set to 60. For the second set, our script finds the mean squared velocity at each energy in bins of 0.005 meV, on up to eight randomly shifted k-meshes.", "BoltzTraP2 interpolated the bands from 280 k-points that symmetry leaves distinct, and misses further points near the edges by about 1 meV. The crystal's lattice planes lie up to 8.2 Å apart, so each k-point near a band edge was put on a line of 12 across the zone, at right angles to those planes. As a check, the sums were repeated with lines of half as many, and with a Fourier series that is smoother from one line to the next, each time with other random shifts. That changes the given tables of Seebeck coefficients and conductivities by 2% or less, with a coefficient's size taken as at least 86 μV/K and at most 500.", "The undoped crystal's own electrons and holes change the coefficient by 10 μV/K or more up to 10¹⁸ per cm³ at 900 K, and the second set's often at heavier doping and lower temperature too. Those values hang on the gap, and on giving electrons and holes the same relaxation time.", "The undoped values hang on the gap, and the coefficient above all on the assumption that electrons and holes have the same relaxation time. At 600 and 900 K the two sets disagree even in its sign, so the bands alone don't settle it. At 600 K they hold only for a perfect crystal, since a real one's defects can outnumber so few carriers. At 300 K so few carriers cross the gap that they aren't given.", "A null Seebeck coefficient at one doping is where the Fermi level would lie over 0.5 eV beyond the gap, which wasn't calculated."]}, "run_times": {"this_property": ["r²SCAN single point, 2 runs (7 atoms): 7 s (75 k-points) and 9 s (243 k-points) on 4 vCPUs (Intel Xeon).", "r²SCAN single point with band energies, 3 runs (7 atoms, 75 k-points): from 6 s (bands at 6 k-points) to 10 s (bands at 39 k-points) on 4 vCPUs (Intel Xeon), summing to 23 s.", "r²SCAN+SOC single point with band energies, 5 runs (7 atoms, 75 k-points): from 11 s (bands at 23 k-points) to 2.3 min (bands at 165 k-points) on 16 vCPUs, summing to 3.3 min.", "r²SCAN+SOC single point with band energies, 2 runs (7 atoms, 75 k-points): 54 s (bands at 12 k-points) and 82 s (bands at 8 k-points) on 4 vCPUs (Intel Xeon).", "Gaussian-process model of a hybrid's correction to the bands, 3 runs: 1 to 2 s each on 4 vCPUs (AMD EPYC), summing to 4 s.", "HSE06+SOC single point with band energies, 2 runs (7 atoms, 32 k-points, light settings): 28 min (bands at 21 k-points) and 30 min (bands at 17 k-points) on 16 vCPUs (AMD EPYC).", "BoltzTraP2, band interpolation and Boltzmann transport, 3 runs (7 atoms, 7 bands): from 13 s (280 irreducible k-points) to 20 s (228 irreducible k-points) on 4 vCPUs (AMD EPYC), summing to 53 s.", "BoltzTraP2, band interpolation and search for valleys (7 atoms, 7 bands, 121 irreducible k-points): 9 s on 4 vCPUs (AMD EPYC).", "Together these used 17 vCPU-hours."]}}